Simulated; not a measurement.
{"formula": "PdGa", "space_group": "P2_13", "property": "electron–phonon coupling and superconductivity", "method": {"name": "Harmonic phonons and their coupling to the electrons by linear response in r²SCAN, without spin–orbit coupling, and then the isotropic Eliashberg equations, with an assumed μ* of 0.13, the conventional value (arXiv:cond-mat/9604124), which we take at the phonons' root mean square energy", "program": "dft", "known_error": "In our tests on 39 superconductors it gave 0.3 to 5.5 times the measured transition temperature, and typically 1.3 times, on 20 its λ was typically 1.5 times the value inferred from experiment, and a few metals that hardly superconduct, or don't, got transitions of up to 12 K."}, "notes": ["The mesh of phonons stands for a supercell 15 Å wide. The electrons' smearing of 0.4 eV, with which the phonons were calculated, can hide a weak charge-density wave. For the sums over the Fermi surface, the phonons and their coupling were interpolated onto a much denser mesh.", "A transition temperature of zero means that none was found down to 0.1 K."], "caution": "Some of these results are doubtful; see the notes after them.", "structure": {"cell": {"a": 4.905}, "sites": [["Pd", "4a", 0.3581, 0.3581, 0.3581], ["Ga", "4a", 0.6571, 0.6571, 0.6571]], "relaxed_in": "r²SCAN", "starting_structure": "a measured one from the Crystallography Open Database"}, "values": {"electron_phonon_coupling_lambda": 0.27, "lambda_by_the_element_that_moves": {"Pd": 0.15, "Ga": 0.13}, "three_lowest_branches_share_of_lambda_percent": 21, "most_strongly_coupled_share_of_the_zone_that_gives_half_of_lambda_percent": 44, "superconducting_temperature_K": 0.0, "superconducting_temperature_at_other_mu_star_K": {"0.10": 0, "0.16": 0}, "superconducting_temperature_anisotropic_K": 0.0, "sommerfeld_coefficient_with_phonon_enhancement_mJ_per_K2_per_mol_of_formula_units": 1.5, "states_of_both_spins_at_fermi_level_per_eV_per_atom": 0.25, "plasma_energy_eV": 4.7, "root_mean_square_fermi_speed_1e6_m_per_s": 0.7, "coupling_weighted_logarithmic_mean_phonon_energy_meV": 14, "coupling_weighted_root_mean_square_phonon_energy_meV": 16, "lambda_times_mean_square_phonon_energy_meV2": 73, "phonon_energy_below_which_half_of_lambda_lies_meV": 14, "highest_phonon_energy_meV": 29}, "ground_state": {"method": "r²SCAN", "program": "dft", "energy_above_hull_meV_per_atom": 0, "magnetic_order": "none"}, "notes_on_the_results": {"notes": ["With an eighth of the points on the mesh for the Fermi surface, λ comes out within 1%. The full mesh's density of states is within 3% of the converged one. The phonons' own mesh wasn't refined. The phonons were calculated directly at none of the wavevectors that would double the primitive cell, so an instability there could be missed.", "The remaining notes are on the crystal's structure and ground state.", "Learned potentials relaxed some other structures of this formula and put them higher, and DFT didn't calculate them, so one may still be lower."]}, "run_times": {"this_property": ["r²SCAN single point, 2 runs (8 atoms): 4 s (5×5×5 k-mesh) and 15 s (686 k-points) on 4 vCPUs.", "r²SCAN relaxation (8 atoms, 432 k-points, 2 steps): 17 s on 4 vCPUs (Intel Xeon Platinum 8488C).", "r²SCAN DFPT electron–phonon coupling with its ground state, Boltzmann resistivity and Eliashberg equations (8 atoms, 6×6×6 k-mesh, 3×3×3 q-mesh, 18×18×18 fine k- and q-mesh): 6.6 min on 60 vCPUs (Intel Xeon).", "Together these used 6.7 vCPU-hours."]}}